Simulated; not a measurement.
{"formula": "LaN", "space_group": "Pmmn", "property": "spin–orbit splittings at the band edges", "method": {"name": "r²SCAN with spin–orbit coupling", "program": "dft", "known_error": "In our tests on 11 semiconductors with no atom heavier than tellurium, r²SCAN's split-off energies were typically 5% under the measured ones (in Carrier and Wei, arXiv:cond-mat/0403409), while its gaps are usually too narrow, and its spin splittings have had only one test against measurement (Sakano et al., arXiv:1205.3005)."}, "notes": ["The bands, and so the gap, were made self-consistent with spin–orbit coupling, with no atom moved.", "The crystal has an inversion, which with time reversal keeps every level twofold, so no band's spins are split.", "Coordinates of k are in the reciprocal axes of the conventional cell.", "The remaining notes are on the crystal's structure and ground state.", "A real form can lie above another if it is made at high pressure or temperature. DFT can also misrank two forms, as r²SCAN puts rutile above anatase, and hcp Co above bcc."], "caution": "The crystal's structure or ground state is in some doubt; see the notes after the results.", "values": {"r²SCAN_gap_without_the_coupling_eV": 0.33, "r²SCAN_gap_with_the_coupling_eV": 0.26, "valence_top_at": "near k = (0.5, 0.04, 0.5)", "conduction_bottom_at": "near k = (0.42, 0, 0.5)", "valence_spin_splitting_meV": 0, "valence_spin_splitting_coefficient_α_eV_Å": 0, "conduction_spin_splitting_meV": 0, "conduction_spin_splitting_coefficient_α_eV_Å": 0}, "structure": {"origin_choice": 2, "cell": {"a": 3.761, "b": 5.29, "c": 3.759}, "sites": [["La", "2a", 0.25, 0.25, 0.2437], ["N", "2b", 0.25, 0.75, 0.2181]], "relaxed_in": "r²SCAN", "starting_structure": "a calculated one from the Alexandria database"}, "ground_state": {"method": "r²SCAN", "program": "dft", "energy_above_hull_meV_per_atom": 11, "magnetic_order": "none"}, "notes_on_the_results": {"notes": ["Without the coupling, neither edge is a threefold level that lies clear of the other bands, so no split-off energy is given.", "The remaining notes are on the crystal's structure and ground state.", "The crystal lies 11 meV per atom above another structure of this formula, one from our own calculations in space group I4mm.", "In r²SCAN, a gap as narrow as this crystal's is often half the real one, or less."]}, "run_times": {"this_property": ["r²SCAN+SOC single point with band energies (4 atoms, 200 k-points, with a search for the band edges over many further k-points): 6 s on 16 vCPUs (AMD EPYC)."]}}